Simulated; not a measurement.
{"series": "Reduction of Co(III) with n × fluoride, at a net charge of +3 − n, to Co(II), with no proton", "what_changes": "the number of ligands, n", "about": "These values are gathered from the members' own records, and the series may have further members that aren't given here. A pair of members is compared in the methods that have both. The methods disagree on it if two put it in opposite orders, each by more than any stated margin, and it's otherwise too close to tell if one is within that margin. Signs are counted likewise. A percentage is null where the mean size is within the margin. Agreement between methods doesn't show that they're right.", "quantities": [{"quantity": "standard potential against the hydrogen electrode, in V, with 12 outer waters", "methods_and_checks": ["Single points in def2-TZVPD and SMD water, with any CCSD(T) in a local approximation (DLPNO) and near its basis limit, on B3LYP-D4's structures and vibrations of the lowest forms that a learned potential proposed, at 25 °C. Any CCSD(T) has ωB97M-V's outer waters. All methods share their arrangements, which scatter by about 6 kJ/mol a solute, so small differences between members may be chance. Against 76 potentials that were measured, or follow from measured constants, ωB97M-V's values with 12 outer waters were 0.20 V off on average (34% of their mean size), with a mean error of +0.12. The other methods' average misses were: PBE0-D3(BJ) 0.19, r²SCAN-D4 0.31, CCSD(T) 0.08 (on 12). Between like-charged cases that differ only in the ion or the ligand, the 104 changes were off by 35% of their measured mean size, and 96% of the 83 of 0.2 V or more had the right sign. Within one oxidation state, the 46 changes were off by 14% of their measured mean size, and 100% of the 35 of 0.2 V or more had the right sign. The check of ωB97M-V, whose marks were 0.3 V, 50% and 85%, was passed."], "members": [{"member": "n = 1", "note": "[CoF(H₂O)₅]²⁺ + e⁻ ⇌ [CoF(H₂O)₅]⁺.", "ωB97M-V": 1.79, "PBE0-D3(BJ)": 1.98, "r²SCAN-D4": 1.05}, {"member": "n = 2", "note": "[CoF₂(H₂O)₄]⁺ + e⁻ ⇌ [CoF₂(H₂O)₄].", "ωB97M-V": 1.68, "PBE0-D3(BJ)": 1.91, "r²SCAN-D4": 1.01}, {"member": "n = 3", "note": "[CoF₃(H₂O)₃] + e⁻ ⇌ [CoF₃(H₂O)₃]⁻.", "ωB97M-V": 1.69, "PBE0-D3(BJ)": 1.91, "r²SCAN-D4": 1.01}, {"member": "n = 4", "note": "[CoF₄(H₂O)₂]⁻ + e⁻ ⇌ [CoF₄(H₂O)₂]²⁻.", "ωB97M-V": 1.41, "PBE0-D3(BJ)": 1.63, "r²SCAN-D4": 0.72}], "agreement": {"margin": 0.05, "all methods": {"on_each_member's_sign": {"agree": 4, "disagree": 0}, "on_each_pair's_order": {"agree": 3, "disagree": 0, "too_close_to_tell": 3}}, "PBE0-D3(BJ) against ωB97M-V": {"on_each_member's_sign": {"agree": 4, "disagree": 0}, "on_each_pair's_order": {"agree": 5, "disagree": 0, "too_close_to_tell": 1}, "mean_difference": 0.215, "mean_absolute_difference_as_percent_of_the_mean_size": 13.1, "mean_absolute_difference_in_changes_between_members_as_percent_of_their_mean_size": 10.4}, "r²SCAN-D4 against ωB97M-V": {"on_each_member's_sign": {"agree": 4, "disagree": 0}, "on_each_pair's_order": {"agree": 3, "disagree": 0, "too_close_to_tell": 3}, "mean_difference": -0.695, "mean_absolute_difference_as_percent_of_the_mean_size": 42.3, "mean_absolute_difference_in_changes_between_members_as_percent_of_their_mean_size": 19.1}}}, {"quantity": "standard potential against the hydrogen electrode, in V, with no outer waters", "methods_and_checks": ["Single points in def2-TZVPD and SMD water, with any CCSD(T) in a local approximation (DLPNO) and near its basis limit, on B3LYP-D4's structures and vibrations of the lowest forms that a learned potential proposed, at 25 °C. Each species' form was chosen by ωB97M-V, allowing for outer waters, and so needn't be its lowest without them, or in another method. Against 76 potentials that were measured, or follow from measured constants, ωB97M-V's values with no outer waters were 0.47 V off on average (83% of their mean size), with a mean error of +0.43. The other methods' average misses were: PBE0-D3(BJ) 0.36, r²SCAN-D4 0.27, LC-ωPBE-D3(BJ) 0.44, CCSD(T) 0.29 (on 12). Between like-charged cases that differ only in the ion or the ligand, the 104 changes were off by 29% of their measured mean size, and 99% of the 83 of 0.2 V or more had the right sign. Within one oxidation state, the 46 changes were off by 18% of their measured mean size, and 100% of the 35 of 0.2 V or more had the right sign. The check of ωB97M-V, whose marks were 0.3 V, 50% and 85%, was missed."], "members": [{"member": "n = 1", "note": "[CoF(H₂O)₅]²⁺ + e⁻ ⇌ [CoF(H₂O)₅]⁺.", "ωB97M-V": 2.37, "PBE0-D3(BJ)": 2.39, "r²SCAN-D4": 1.52, "LC-ωPBE-D3(BJ)": 2.23}, {"member": "n = 2", "note": "[CoF₂(H₂O)₄]⁺ + e⁻ ⇌ [CoF₂(H₂O)₄].", "ωB97M-V": 1.84, "PBE0-D3(BJ)": 1.86, "r²SCAN-D4": 1.0, "LC-ωPBE-D3(BJ)": 1.73}, {"member": "n = 3", "note": "[CoF₃(H₂O)₃] + e⁻ ⇌ [CoF₃(H₂O)₂]⁻ + H₂O.", "ωB97M-V": 1.51, "PBE0-D3(BJ)": 1.6, "r²SCAN-D4": 0.67, "LC-ωPBE-D3(BJ)": 1.5}, {"member": "n = 4", "note": "[CoF₄(H₂O)₂]⁻ + e⁻ ⇌ [CoF₄]²⁻ + 2 H₂O.", "ωB97M-V": 1.38, "PBE0-D3(BJ)": 1.53, "r²SCAN-D4": 0.5, "LC-ωPBE-D3(BJ)": 1.45}], "agreement": {"margin": 0.05, "all methods": {"on_each_member's_sign": {"agree": 4, "disagree": 0}, "on_each_pair's_order": {"agree": 5, "disagree": 0, "too_close_to_tell": 1}}, "PBE0-D3(BJ) against ωB97M-V": {"on_each_member's_sign": {"agree": 4, "disagree": 0}, "on_each_pair's_order": {"agree": 6, "disagree": 0}, "mean_difference": 0.07, "mean_absolute_difference_as_percent_of_the_mean_size": 3.9, "mean_absolute_difference_in_changes_between_members_as_percent_of_their_mean_size": 13.9}, "r²SCAN-D4 against ωB97M-V": {"on_each_member's_sign": {"agree": 4, "disagree": 0}, "on_each_pair's_order": {"agree": 6, "disagree": 0}, "mean_difference": -0.853, "mean_absolute_difference_as_percent_of_the_mean_size": 48.0, "mean_absolute_difference_in_changes_between_members_as_percent_of_their_mean_size": 3.9}, "LC-ωPBE-D3(BJ) against ωB97M-V": {"on_each_member's_sign": {"agree": 4, "disagree": 0}, "on_each_pair's_order": {"agree": 5, "disagree": 0, "too_close_to_tell": 1}, "mean_difference": -0.0475, "mean_absolute_difference_as_percent_of_the_mean_size": 4.6, "mean_absolute_difference_in_changes_between_members_as_percent_of_their_mean_size": 22.1}}}]}